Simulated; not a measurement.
{"formula": "K3Tl3PbBr8", "space_group": "R-3m", "property": "refractive index and optical absorption", "method": {"name": "r²SCAN with spin–orbit coupling, by independent particles, with the shift that would give HSE06's gap without the coupling, and without excitons, local fields or phonons", "program": "dft", "known_error": "In our tests it missed 15 measured gaps of compounds of Tl, Pb or Bi by 0.4 eV on average, mostly too low, and eight refractive indices were 4% too high."}, "notes": ["Each transition is smeared by 0.1 eV, which limits how well an onset is placed.", "In our tests on five halides of Tl or Pb, HSE06's gap with the coupling was 0.4 to 1.0 eV narrower than the measured one.", "The remaining notes are on the crystal's structure and ground state.", "Without spin–orbit coupling, the gap in r²SCAN+rVV10 of a halide of Tl or Pb is typically about 10% too narrow.", "With spin–orbit coupling a gap in r²SCAN+rVV10 is usually too narrow, so it needn't be nearer the real one than the gap without."], "structure": {"cell": {"a": 9.275, "c": 22.74}, "sites": [["K", "9d", 0.5, 0, 0.5], ["Tl", "9e", 0.5, 0, 0], ["Pb", "3b", 0, 0, 0.5], ["Br", "6c", 0, 0, 0.2476], ["Br", "18h", 0.1563, 0.8437, 0.5758]], "relaxed_in": "r²SCAN+rVV10", "starting_structure": "a calculated one from the Alexandria database"}, "values": {"refractive_index_at_long_wavelengths": 1.92, "electronic_permittivity": 3.68, "refractive_index_at_589_nm": 1.99, "refractive_index_at_589_nm_by_polarisation": {"across c": 1.98, "along c": 2.01}, "birefringence_at_long_wavelengths": 0.023, "birefringence_at_589_nm": 0.028, "abbe_number": 16, "onset_of_direct_absorption_at_1_per_μm_eV": 3.91, "onset_above_band_gap_eV": 0.21, "onset_of_direct_absorption_at_10_per_μm_eV": 3.98, "direct_absorption_at_589_nm_per_μm": 0, "efficiency_of_an_ideal_solar_cell_0.5_μm_thick_by_direct_absorption_percent": 0.1}, "ground_state": {"method": "r²SCAN+rVV10", "program": "dft", "energy_above_hull_meV_per_atom": 33, "magnetic_order": "none"}, "notes_on_the_results": {"notes": ["Every transition is moved up by 0.44 eV, which without the coupling would make the least direct gap 4.34 eV, as in HSE06. The coupling narrows r²SCAN's least direct gap by 0.44 eV, to 3.46 eV, which the shift makes 3.91 eV. It narrows r²SCAN's band gap by 0.50 eV, and the same change turns the 4.19 eV in HSE06 into 3.69 eV.", "Up to 11 eV, the mean ε₂, smoothed by 0.1 eV, has 5 peaks, of which the lowest in energy and the most prominent are 2.0 at 4.1 eV, 5.3 at 4.9 eV, 5.9 at 5.7 eV and 5.8 at 6.8 eV.", "Without the coupling, by the same functional and shift, absorption would reach 1 per μm at 4.39 eV, which is 0.20 eV above its band gap of 4.19 eV; the index at 589 nm would be 1.95; the Abbe number would be 19.9; a film's efficiency would be 0.0%."]}, "run_times": {"this_property": ["r²SCAN single point, 2 runs (15 atoms): 11 s (16 k-points) and 22 s (4×4×4 k-mesh) on 4 vCPUs (Intel Xeon).", "r²SCAN single point with band energies (15 atoms, 16 k-points, bands at 30 k-points): 8 s on 16 vCPUs (Intel Xeon).", "r²SCAN single point with band energies (15 atoms, 16 k-points, bands at 21 k-points): 26 s on 4 vCPUs (Intel Xeon).", "HSE06 single point (15 atoms, 2×2×2 k-mesh): 12 s on 16 vCPUs (Intel Xeon).", "r²SCAN+SOC single point with band energies (15 atoms, 16 k-points, with a search for the band edges over many further k-points): 13 s on 16 vCPUs (AMD EPYC).", "r²SCAN+SOC single point with independent-particle optics (15 atoms, 50 k-points, 1,350-point k-mesh for the optics, 326 bands): 13 min on 16 vCPUs (Intel Xeon).", "r²SCAN single point with independent-particle optics (15 atoms, 50 k-points, 1,350-point k-mesh for the optics, 163 bands): 40 s on 16 vCPUs (AMD EPYC).", "r²SCAN single point with independent-particle optics (15 atoms, 3×3×3 k-mesh, 163 bands, k·p interpolation between the k-points): 83 s on 4 vCPUs (Intel Xeon).", "Together these used 4.1 vCPU-hours."]}}